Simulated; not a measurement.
{"formula": "Y3SnTe2", "space_group": "C2/c", "property": "Mössbauer parameters", "of": {"nucleus": "119Sn"}, "method": {"name": "r²SCAN+rVV10", "program": "dft", "known_error": "In our tests its isomer shifts missed 27 measured ones by 0.12 mm/s on average, and its splittings were typically a quarter off, and too large for tin(II)."}, "notes": ["The parameters are for atoms at rest. Velocities are for the γ ray of 23.87 keV. The splitting has the sign of eQVzz, for the excited level's tabulated quadrupole moment Q of −132 mb (Stone, IAEA, INDC(NDS)-0833, 2021).", "The isomer shift is against CaSnO₃ or SnO₂, from the density at the nucleus by a straight line that is fitted to the measured shifts of 27 sites. How well it ranks similar crystals hasn't been tested.", "Spin–orbit coupling is left out, which can move the gradients at and beside Sn and Te. In our tests it moved some heavy elements' by next to nothing, and Bi's in Bi₂Se₃ by over half."], "structure": {"cell": {"a": 7.577, "b": 13.089, "c": 7.563, "beta": 109.57}, "sites": [["Y", "4c", 0.25, 0.25, 0], ["Y", "8f", 0.2351, 0.0787, 0.4974], ["Sn", "4e", 0, 0.9127, 0.25], ["Te", "4e", 0, 0.2542, 0.25], ["Te", "4e", 0, 0.5823, 0.25]], "relaxed_in": "r²SCAN+rVV10", "starting_structure": "a calculated one from the Alexandria database"}, "values": {"sites": {"Sn": {"isomer_shift_mm_per_s": 1.84, "quadrupole_splitting_mm_per_s": 0.15, "Vzz_1e21_V_per_m2": -1.86, "asymmetry": 0.17, "Vzz_axis": "towards a neighbouring Y"}}}, "ground_state": {"method": "r²SCAN+rVV10", "program": "dft", "energy_above_hull_meV_per_atom": 0, "magnetic_order": "none"}, "notes_on_the_results": {"notes": ["By Löwdin's projections, Sn's valence shell holds 1.37 s and 3.44 p electrons, of which the p orbital along the axis of Vzz holds 1.15 electrons, and the two across it 1.14 each on average. These counts move charge from anions to cations, so they compare only between sites with like neighbours, and to about 0.03 electron. In our tests an imbalance of under 0.2 electron followed the gradient poorly. In a few test crystals an s electron was worth about +3.6 mm/s of shift, and a p electron −0.4."]}, "run_times": {"this_property": ["r²SCAN+rVV10 single point with electric field gradients, 2 runs (12 atoms): 17 s (256 k-points) and 31 s (576 k-points) on 16 vCPUs (AMD EPYC).", "r²SCAN+rVV10 single point (12 atoms, 256 k-points): 24 s on 16 vCPUs (AMD EPYC).", "Together these used 19 vCPU-minutes."]}}